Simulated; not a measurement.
{"formula": "Li3FeSiO5", "space_group": "Pna2_1", "property": "altermagnetism and spin splitting", "method": {"name": "r²SCAN+U (U = 2.5 eV on Fe)", "program": "dft", "known_error": "Its classing of a given order agreed with a second analysis for all 137 antiferromagnets in our tests, so it is as sure as the calculated order and structure."}, "notes": ["The remaining notes are on the crystal's structure and ground state.", "In our tests on oxides, the gap in r²SCAN with a U missed measured ones by 0.5 eV on average, and was about as often too wide as too narrow.", "r²SCAN+U can choose the wrong magnetic order, or give one to a crystal that really has none."], "values": {"is_altermagnet": false, "largest_spin_moment_within_a_sphere_μB": 3.73, "best_other_order_less_best_altermagnet_meV_per_magnetic_atom": -1.5}, "structure": {"cell": {"a": 5.401, "b": 15.581, "c": 4.884}, "sites": [["Li", "4a", 0.1628, 0.0919, 0], ["Li", "4a", 0.1646, 0.5061, 0.0041], ["Li", "4a", 0.1814, 0.6956, 0.002], ["Fe", "4a", 0.1636, 0.3023, 0.0008], ["Si", "4a", 0.1672, 0.9031, 0.005], ["O", "4a", 0.1166, 0.1018, 0.6046], ["O", "4a", 0.1668, 0.703, 0.5966], ["O", "4a", 0.1797, 0.8975, 0.6646], ["O", "4a", 0.1834, 0.4862, 0.6074], ["O", "4a", 0.1839, 0.3139, 0.6102]], "relaxed_in": "r²SCAN+U (U = 2.5 eV on Fe)", "starting_structure": "a calculated one from the Materials Project"}, "ground_state": {"method": "r²SCAN+U", "program": "dft", "energy_above_hull_meV_per_atom": 4, "magnetic_order": "antiferromagnetic"}, "notes_on_the_results": {"notes": ["In the calculated order, spins are opposed in all of the Fe–Fe pairs at 3.15 Å. The real crystal's pattern can be another.", "It isn't an altermagnet, since a translation takes one spin's atoms to the other's, which makes the two spins' bands the same at every k-point. Of the orders that were searched, the best altermagnet lies 1.5 meV per Fe higher. That compares the best order of each sort on the structure and k-points of the search's rougher runs, and so leaves out what each gains by relaxing."]}}